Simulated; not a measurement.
{"formula": "MnFe2CoP2", "space_group": "Pmc2_1", "property": "magnetocrystalline anisotropy and orbital moments", "method": {"name": "r²SCAN with spin–orbit coupling, in the projected form, by second variation, summed by tetrahedra, without the spins' canting", "program": "dft", "known_error": "On 20 ferromagnetic metals in our tests, given their measured structures and orders, it had the measured easy direction for 16 and the anisotropy constant within a factor of two for 10, but another order can reverse its sign. r²SCAN has no unique form for spins that can tilt. On 60 random magnets with small cells, in the DFT code but with smearing, older PAW data and coarser k-meshes, the spin–orbit part in its multicollinear form, which we trust less, differed from the projected form's by a median of 21%, and had the other sign for 6."}, "notes": ["The anisotropy field is 2K/M, the magnetic hardness is √(K/μ₀M²), and the bound on the energy product is for a coercivity as large as that field.", "The anisotropy is for 0 K, and includes the dipolar energy. We haven't tested the orbital moments against measurements.", "An element's sites are numbered as they come in the structure.", "The remaining notes are on the crystal's structure and ground state.", "r²SCAN can give a metal moments that are too large, or that the real one lacks, and can choose the wrong order."], "values": {"anisotropy_constant_MJ_per_m3": 0.33, "anisotropy_energy_meV_per_magnetic_atom": 0.07, "easy_axis": "a", "hard_axis": "b", "direction_is_clear_of_the_k_point_error": true, "anisotropy_field_T": 0.78, "magnetic_hardness_parameter": 0.61, "bound_on_the_energy_product_kJ_per_m3": 228, "spin_magnetisation_T": 1.07, "orbital_moments_μB": {"spins along a": {"Mn": 0.019, "Fe1": 0.011, "Fe2": 0.048, "Co": -0.002}, "spins along c": {"Mn": 0.02, "Fe1": 0.007, "Fe2": 0.045, "Co": -0.004}}}, "structure": {"cell": {"a": 3.437, "b": 6.572, "c": 5.936}, "sites": [["Mn", "2a", 0, 0.0848, 0], ["Fe", "2b", 0.5, 0.1872, 0.3345], ["Fe", "2b", 0.5, 0.4168, 0.9493], ["Co", "2a", 0, 0.3179, 0.6212], ["P", "2a", 0, 0.3758, 0.2509], ["P", "2b", 0.5, 0.1235, 0.7038]], "relaxed_in": "r²SCAN", "starting_structure": "a calculated one, made by putting other elements into a structure from the Materials Project or the Crystallography Open Database and relaxing it with the learned potential PET-OMat"}, "ground_state": {"method": "r²SCAN", "program": "dft", "energy_above_hull_meV_per_atom": 0, "magnetic_order": "ferromagnetic"}, "notes_on_the_results": {"notes": ["Spin–orbit coupling is added to the collinear state by second variation. In r²SCAN the spin moments within atomic spheres are Mn 3.19, Fe1 0.43, Fe2 2.61, Co 0.16, P2 −0.06 μB. The magnetic atoms are taken to be those of Mn and Fe2.", "The easiest direction is a. Spins along c cost 0.070 meV per magnetic atom more, and along b, the hardest, 0.157. The barrier between the first two is K = 0.333 MJ/m³, to within about 0.030 from the k-points and how they are summed.", "In meV per magnetic atom, the energy along c less that along a is made of +0.060 from spin–orbit coupling in second variation with smearing, +0.001 from removing the smearing and +0.008 from the dipolar fields between the atoms (without a sample's shape). Half the change in each element's spin–orbit energy is Mn −0.007, Fe +0.021, Co +0.047, P −0.001. That splits what two elements cause together equally between them, and would add up to the first part if second order were exact.", "Orbital moments are means over a site's atoms, projected on orthogonalised (Löwdin) atomic orbitals, in second variation, and positive where parallel to the atom's spin.", "The dipolar part is summed over the spin density of the run without spin–orbit coupling. It leaves out each atom's field on itself, taking an atom to be all the points that lie nearest to it.", "In its projected form, r²SCAN sees the spin density only along the direction that is being tested, so a tilt of the spins away from that direction has no exchange field. Symmetry lets the spins cant when they lie along some of these directions. The projected form leaves out the energy of that canting, which can exceed the whole anisotropy, and reverse its sign.", "The finest k-mesh has 3,024 points. The directions' energies are summed on it by tetrahedra, which have no smearing but converge more slowly with the k-mesh. The density, the spin and orbital moments and the elements' shares have a Gaussian smearing of 0.1 eV. The PAW data and the cutoff, of 561 eV, are the defaults of the DFT code."]}, "run_times": {"this_property": ["r²SCAN single point (12 atoms, 378 k-points, spin-polarised): 46 s on 4 vCPUs (Intel Xeon).", "NumPy and SciPy, dipolar sum over the spin density: 4 s on 4 vCPUs (Intel Xeon).", "r²SCAN single point with force-theorem magnetic anisotropy, continued from the converged state (12 atoms, 378 k-points, 3,024-point k-mesh for the non-self-consistent bands, spin-polarised): 8.0 min on 4 vCPUs (Intel Xeon).", "Together these used 35 vCPU-minutes."]}}